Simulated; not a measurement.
{"formula": "Pd7Sn3", "space_group": "C2/m", "property": "relaxed structure and formation energy", "method": {"name": "r²SCAN", "program": "dft", "known_error": "On alloys and other crystals with few anions or none in our tests, it missed measured formation enthalpies by 0.05 eV per atom and volumes by 1.5% on average. Its competing phases and elements may have used any of our builds. Put on one zero, their energies agreed within 0.13 meV per atom in nine of ten, but about one magnetic run in fifty ended in another state."}, "notes": ["A learned potential took the relaxation's first steps, and DFT finished it. No distortion of lower symmetry was looked for, except any that an order of spins or orbitals brings, so the crystal may be unstable against one.", "The values with spin–orbit coupling rest on a further run, with no atom moved. All the others leave it out.", "The hull is built from a list of measured and predicted phases of these elements, in the same method. Most of those were relaxed by a learned potential and then loosely by DFT, which in a few left the potential's cell as it was.", "In our tests the cohesive energies of 22 transition metals missed by 0.4 eV per atom on average, and a compound carries its elements' errors in proportion.", "The states at the Fermi level are averaged over about 0.1 eV.", "A label such as Pd1 counts that element's sites, in the structure's order.", "The formation energy is relative to fcc Pd (ferromagnetic in r²SCAN, unlike the real metal; the moments lower that metal by about 10 meV per Pd atom) and grey Sn.", "Our list of phases has no other structure of this formula, so none was compared.", "r²SCAN puts grey tin, the reference for Sn, about 0.1 eV per atom too far below white tin, the metal (against the real difference in Mehl et al., arXiv:2010.07168). So a metal's formation energy can be about 0.1 eV too high for each Sn atom, as our fit to measured intermetallics also finds, with a wide scatter. That changes its energy above the hull only where elemental Sn is a competing phase."], "structure": {"cell": {"a": 14.358, "b": 4.17, "c": 5.686, "beta": 103.99}, "sites": [["Pd", "2a", 0, 0, 0], ["Pd", "4i", 0.2026, 0, 0.6326], ["Pd", "4i", 0.3831, 0, 0.1445], ["Pd", "4i", 0.4124, 0, 0.6631], ["Sn", "2c", 0, 0, 0.5], ["Sn", "4i", 0.1914, 0, 0.1534]], "relaxed_in": "r²SCAN", "before_relaxation": {"source": "a calculated one from the Alexandria database", "space_group": "C2/m", "cell": {"a": 14.566, "b": 4.156, "c": 5.744, "beta": 102.91}, "sites": [["Pd", "2a", 0, 0, 0], ["Pd", "4i", 0.2027, 0, 0.6279], ["Pd", "4i", 0.3859, 0, 0.1553], ["Pd", "4i", 0.411, 0, 0.6693], ["Sn", "2c", 0, 0, 0.5], ["Sn", "4i", 0.1911, 0, 0.1474]]}}, "values": {"formation_energy_eV_per_atom": -0.484, "energy_above_hull_meV_per_atom": 33, "cohesive_energy_eV_per_atom": 4.33, "band_gap_eV": 0.0, "states_at_fermi_level_per_eV_per_atom": 0.45, "unenhanced_sommerfeld_coefficient_mJ_per_K2_per_mol_of_atoms": 1.05, "density_g_per_cm3": 11.07, "volume_Å3_per_atom": 16.52, "magnetic_order": "none", "formation_energy_with_spin_orbit_eV_per_atom": -0.477, "band_gap_with_spin_orbit_eV": 0.0, "states_at_fermi_level_with_spin_orbit_per_eV_per_atom": 0.45, "dimensions_of_bonding": 3, "is_polar": false, "nearest_neighbours_Å": {"Pd–Sn": 2.67}, "neighbours": {"Pd1": "4 Sn (2 at 2.67 and 2 at 2.84 Å) and 8 Pd (4 at 2.90 and 4 at 2.92 Å) [cuboctahedron]", "Pd2": "5 Sn (3 at 2.69, 1 at 2.82 and 1 at 3.00 Å) and 7 Pd at 2.87 to 3.08 Å", "Pd3": "5 Sn (2 at 2.74, 1 at 2.77 and 2 at 3.10 Å) and 7 Pd (4 at 2.87, 1 at 2.88 and 2 at 2.92 Å)", "Pd4": "4 Sn (2 at 2.71 and 2 at 2.90 Å) and 8 Pd at 2.87 to 2.98 Å [cuboctahedron]", "Sn1": "12 Pd at 2.71 to 3.10 Å [cuboctahedron]", "Sn2": "10 Pd at 2.67 to 3.00 Å"}, "shortest_distances_of_other_pairs_Å": {"Sn–Sn": 3.41}, "lowest_mixture_of_other_formulas": [{"formula": "Pd2Sn", "space_group": "Pnma", "share_of_atoms": 0.6, "formation_energy_eV_per_atom": -0.528, "structure_is_from": "the Materials Project"}, {"formula": "Pd3Sn", "space_group": "Pm-3m", "share_of_atoms": 0.4, "formation_energy_eV_per_atom": -0.5, "structure_is_from": "the Materials Project"}], "energy_above_that_mixture_meV_per_atom": 33}, "notes_on_the_results": {"notes": ["The relaxed crystal is itself among the listed phases, one from Alexandria.", "No lower state came from starting with parallel spins."]}, "run_times": {"relaxation_and_ground_state": ["The learned potential PET-MAD, first guess at the structure, which DFT may not use (10 atoms): 13 s on 4 vCPUs (AMD EPYC).", "r²SCAN single point, 5 runs (10 atoms): from 10 s (200 k-points, light settings) to 28 s (576 k-points) on 4 vCPUs, summing to 80 s.", "r²SCAN relaxation (10 atoms, 243 k-points, 6 steps): 41 s on 4 vCPUs (Intel Xeon 6975P-C).", "r²SCAN relaxation (10 atoms, 576 k-points, 6 steps): 4 s on one H100 GPU.", "r²SCAN single point with band energies (10 atoms, 280 k-points, bands at 404 k-points): 3 s on one H100 GPU.", "r²SCAN single point with density of states (10 atoms, 135 k-points, 1,080-point k-mesh for the density of states): 46 s on 4 vCPUs (Intel Xeon Platinum 8375C).", "r²SCAN+SOC single point with density of states (10 atoms, 135 k-points, 1,080-point k-mesh for the density of states): 4 s on one H100 GPU.", "Together these used 12 vCPU-minutes and 12 s of an H100."]}}